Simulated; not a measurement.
{"formula": "SiC", "crystal": "4H-SiC", "space_group": "P6_3mc", "property": "the lattice thermal conductivity of a pure crystal", "method": {"programs": "VASP 6.6.1 for the forces, phono3py 4.13 for three-phonon scattering and the Boltzmann equation, FourPhonon 1.3 for four-phonon scattering, and our own scripts for the sum over the three lowest branches, isotope scattering (by Tamura's formula), relaxations and force constants", "steps": ["The pure crystal was relaxed in each method, at 0 K and with no thermal expansion. HSE06's was relaxed in r²SCAN with the hybrid's change in the forces and stress added, as found in a supercell of 72 atoms.", "Its harmonic force constants come from moving each atom by ±0.02 Å, in r²SCAN in a supercell of 256 atoms. HSE06's and PBEsol's are those, plus the method's own difference from r²SCAN in 72 atoms. Each supercell has one k-point, away from Γ, and a cutoff of 420 eV. The dipoles' long-range part has VASP's Born charges in PBEsol, and the electronic permittivity in r²SCAN from our DFT code. It's multiplied by 1.02 in HSE06 and 0.92 in PBEsol, as fitted to their distant force constants.", "Its third- and fourth-order constants were fitted to the forces in small, randomly shaken supercells, in r²SCAN and in PBEsol. HSE06 has no fit of its own. It takes r²SCAN's, with the third order multiplied by 1.03, the ratio of the two methods' cubic forces in one shaken supercell.", "The conductivity is the lattice's alone, with three-phonon, four-phonon and natural isotope scattering, and is a mean over directions unless one is named. Relaxation times were summed over a mesh of 3,703 wavevectors, except in the three lowest branches, which our own script summed over 6,000 distinct ones that crowd towards Γ. There the three- and four-phonon rates are interpolated, with the three-phonon ones near Γ calculated on meshes two and four times as fine. For longer waves than were calculated, both are taken to fall as the square of the frequency. What the full solution of the Boltzmann equation adds to the relaxation times' result was taken from a mesh of 1,125 wavevectors, and the tunnelling between branches was added."], "known_error": "Against measurements on 12 pure diamond, zincblende and wurtzite crystals at 300 K, the conductivity is typically off by 6% in r²SCAN, 7% in HSE06 and 8% in PBEsol, and ten are within 20% in every method. CdTe and ZnTe are 22 to 64% too high, though those samples conduct about a quarter less than handbooks give. No oxide, and no other structure, was among them. "}, "results": {"r²SCAN": {"mean_conductivity_W_per_m_K": {"200 K": 898, "300 K": 412, "400 K": 260, "600 K": 150}, "at_300_K_W_per_m_K": {"across c": 438, "along c": 361, "with no isotope scattering": 465, "with boundaries that limit free paths to 20 nm": 32.1, "with boundaries that limit free paths to 100 nm": 93.8, "with boundaries that limit free paths to 1000 nm": 233}, "below_which_10_50_and_90_percent_of_the_heat_is_carried_by_relaxation_times_at_300_K": {"frequency_THz": [1.3, 5.1, 11], "free_path_nm": [70, 700, 12000]}, "highest_phonon_THz": 29.2, "the_three_speeds_of_sound_averaged_over_directions_km_per_s": [7.4, 7.89, 12.6]}, "HSE06": {"mean_conductivity_W_per_m_K": {"200 K": 973, "300 K": 454, "400 K": 287, "600 K": 165}, "at_300_K_W_per_m_K": {"across c": 482, "along c": 396, "with no isotope scattering": 518, "with boundaries that limit free paths to 20 nm": 33.0, "with boundaries that limit free paths to 100 nm": 98.2, "with boundaries that limit free paths to 1000 nm": 251}, "below_which_10_50_and_90_percent_of_the_heat_is_carried_by_relaxation_times_at_300_K": {"frequency_THz": [1.4, 5.1, 11], "free_path_nm": [79, 820, 13000]}, "highest_phonon_THz": 29.7, "the_three_speeds_of_sound_averaged_over_directions_km_per_s": [7.36, 7.84, 12.6]}, "PBEsol": {"mean_conductivity_W_per_m_K": {"200 K": 888, "300 K": 415, "400 K": 262, "600 K": 151}, "at_300_K_W_per_m_K": {"across c": 440, "along c": 363, "with no isotope scattering": 468, "with boundaries that limit free paths to 20 nm": 31.6, "with boundaries that limit free paths to 100 nm": 92.0, "with boundaries that limit free paths to 1000 nm": 230}, "below_which_10_50_and_90_percent_of_the_heat_is_carried_by_relaxation_times_at_300_K": {"frequency_THz": [1.3, 4.9, 10], "free_path_nm": [74, 850, 11000]}, "highest_phonon_THz": 28.5, "the_three_speeds_of_sound_averaged_over_directions_km_per_s": [7.06, 7.53, 12.2]}}, "agreement": "Beside r²SCAN's mean conductivity at 300 K, HSE06's is 10% higher and PBEsol's is 0.61% higher. Both take part of their force constants from r²SCAN, so the three aren't independent.", "structure": {"cell_in_Å": {"r²SCAN": {"a": 3.076, "c": 10.071}, "HSE06": {"a": 3.069, "c": 10.048}, "PBEsol": {"a": 3.079, "c": 10.08}}, "sites_in_r²SCAN": [["Si", "2a", 0.0, 0.0, 0.0], ["Si", "2b", 0.3333, 0.6667, 0.25], ["C", "2a", 0.0, 0.0, 0.1874], ["C", "2b", 0.3333, 0.6667, 0.4381]], "starting_structure": "a calculated one from the Alexandria database"}, "run_times": ["r²SCAN relaxation of the host in VASP (8 atoms): 130 s on 16 vCPUs (AMD EPYC).", "r²SCAN single point of the host's supercell in VASP, 10 runs (72 to 256 atoms): 30 to 509 s each on 32 vCPUs (AMD EPYC, Intel Xeon).", "r²SCAN force constants of the host in VASP, 8 runs (256 atoms): 1,720 to 2,514 s each on 32 vCPUs (AMD EPYC, Intel Xeon).", "the choice of shaken supercells: 2 s on 4 vCPUs (AMD EPYC).", "r²SCAN forces in a shaken supercell of the host in VASP, 54 runs (24 to 40 atoms): 100 to 275 s each on 16 vCPUs (AMD EPYC, Intel Xeon).", "PBEsol relaxation of the host in VASP (8 atoms): 70 s on 16 vCPUs (AMD EPYC).", "PBEsol Born charges of the host in VASP (8 atoms): 44 s on 32 vCPUs (AMD EPYC).", "the fit of the host's anharmonic force constants, 2 runs: 8 to 10 s each on 16 vCPUs (AMD EPYC).", "three-phonon and isotope scattering in phono3py, 3 runs: 378 to 538 s each on 16 vCPUs (AMD EPYC, Intel Xeon).", "four-phonon scattering in FourPhonon, 12 runs: 35 to 58 s each on 16 vCPUs (AMD EPYC, Intel Xeon).", "three-phonon scattering near Γ, on finer meshes, in phono3py, 48 runs: 126 to 725 s each on 16 vCPUs (AMD EPYC, Intel Xeon).", "the pure crystal's Boltzmann equation in phono3py, 3 runs: 122 to 166 s each on 16 vCPUs (AMD EPYC, Intel Xeon).", "HSE06 single point of the host's supercell in VASP, 20 runs (72 atoms): 100 to 192 s each on 32 vCPUs (AMD EPYC, Intel Xeon).", "r²SCAN relaxation of the host, with the hybrid's change in its forces and stress added, in VASP, 2 runs (8 atoms): 50 to 150 s each on 16 vCPUs (AMD EPYC).", "HSE06 force constants of the host in VASP, 8 runs (72 atoms): 280 to 739 s each on 32 vCPUs (AMD EPYC, Intel Xeon).", "r²SCAN force constants of the host in VASP, 8 runs (72 atoms): 180 to 309 s each on 16 vCPUs (AMD EPYC, Intel Xeon).", "PBEsol single point of the host's supercell in VASP, 3 runs (72 atoms): 25 to 28 s each on 32 vCPUs (AMD EPYC).", "PBEsol force constants of the host in VASP, 8 runs (72 atoms): 81 to 196 s each on 16 vCPUs (AMD EPYC, Intel Xeon).", "PBEsol forces in a shaken supercell of the host in VASP, 54 runs (24 to 40 atoms): 51 to 245 s each on 16 vCPUs (AMD EPYC, Intel Xeon)."]}